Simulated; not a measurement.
{"formula": "La2YbRhO6", "space_group": "P2_1/c", "property": "magnetic ground state among collinear orders", "method": {"name": "r²SCAN", "program": "dft", "known_error": "On compounds of Ce, Yb and the actinides in our tests, it told rightly whether a magnet has a net moment or is an antiferromagnet in 29 of 41, and gave moments to 30 of 43 that have no magnetic order. Its competing phases and elements may have used any of our builds. Put on one zero, their energies agreed within 0.13 meV per atom in nine of ten, but about one magnetic run in fifty ended in another state."}, "notes": ["The moments are spins alone, and a site's is that within a sphere whose radius is about 0.4 of its atom's shortest bond.", "The values with spin–orbit coupling rest on a further run, with no atom moved and the spins started along c. All the others leave it out.", "r²SCAN binds trivalent Yb too weakly, by about 0.6 eV for each Yb atom beyond its usual error, and divalent YbCl₂ by 0.4, in our tests against measurement. It also puts Yb's filled 4f levels too high, which narrows the gap of a compound of divalent Yb or closes it.", "Beside the open 4f shell of trivalent Ce, Eu or Yb, the gap in r²SCAN usually opens at the 4f levels, and was 4 to 8 times too narrow in our tests on five oxides."], "caution": "Some of these results are doubtful; see the notes after them.", "values": {"magnetic_order": "ferromagnetic", "kind_of_order_is_decided_in_this_method": false, "net_moment_μB_per_formula_unit": 1.0, "magnetisation_T": 0.086, "site_moments_μB": {"Yb": 0.86, "Rh": 0.05}, "with_spin_orbit": {"sizes_of_spin_moments_μB": {"Yb": 0.79}, "net_spin_moment_μB_per_formula_unit": 0.91}, "without_it_on_the_same_k_points": {"sizes_of_spin_moments_μB": {"Yb": 0.86}, "net_spin_moment_μB_per_formula_unit": 1.0}, "list_of_orders": [{"order": "parallel spins", "energy_meV_per_magnetic_atom": 0}, {"order": "spins opposed in all of the Yb–Yb pairs at 5.70 Å, half at 5.73 Å and all at 5.84 Å", "energy_meV_per_magnetic_atom": 0.6}, {"order": "spins opposed in none of the Yb–Yb pairs at 5.70 Å, half at 5.73 Å and none at 5.84 Å", "energy_meV_per_magnetic_atom": 0.6}, {"order": "spins opposed in none of the Yb–Yb pairs at 5.70 Å, all at 5.73 Å and none at 5.84 Å", "energy_meV_per_magnetic_atom": 0.7}]}, "structure": {"cell": {"a": 5.701, "b": 5.844, "c": 9.858, "beta": 124.52}, "sites": [["La", "4e", 0.2659, 0.0517, 0.7515], ["Yb", "2a", 0, 0, 0], ["Rh", "2d", 0.5, 0, 0.5], ["O", "4e", 0.1565, 0.032, 0.2592], ["O", "4e", 0.2637, 0.6963, 0.0545], ["O", "4e", 0.3623, 0.2087, 0.053]], "relaxed_in": "r²SCAN", "starting_structure": "a calculated one from the Open Quantum Materials Database"}, "ground_state": {"method": "r²SCAN", "program": "dft", "energy_above_hull_meV_per_atom": 10}, "notes_on_the_results": {"notes": ["By their coarse meshes of k-points, the list's energies can be several meV off.", "The magnetic order is undecided, since the lowest states are too close to rank with confidence. One of them has opposed spins and no net moment, and the values are for another.", "This is the lowest state found from nine collinear starts. The list's distances and energies, per Yb, are from rougher runs with fewer k-points, on the structure relaxed from parallel spins. In the rougher runs, an opposed order at +1.3 meV per Yb has a gap in r²SCAN that is 0.06 eV wider than parallel spins'. The list leaves out further states, from +1.1 up."]}}